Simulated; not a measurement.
{"formula": "Li2CaRuCl8", "space_group": "P-1", "property": "refractive index and optical absorption", "method": {"name": "r²SCAN+rVV10 by independent particles, moved to HSE06's gap, without excitons, local fields, phonons or spin–orbit coupling", "program": "dft", "known_error": "We have no test on magnets, and in our tests on 54 other crystals with direct gaps over 1.2 eV, it missed the refractive index measured below the gap by 3% on average."}, "notes": ["The onsets share the error of HSE06's gap. In our one test on a magnet of a 4d or 5d metal HSE06's gap was about 2 eV wider than the measured one, and in 44 magnetic insulators of 3d metals it missed by 0.7 eV on average.", "The remaining notes are on the crystal's structure and ground state.", "Without a U, the gap in r²SCAN+rVV10 of a compound with moments on an open d shell can be several times too narrow.", "r²SCAN+rVV10 can choose the wrong magnetic order, or give one to a crystal that really has none."], "caution": "Some of these results are doubtful; see the notes after them.", "values": {"refractive_index_at_long_wavelengths": 1.94, "electronic_permittivity": 3.78, "refractive_index_at_589_nm": 2.29, "refractive_index_at_589_nm_by_polarisation": {"nearly perpendicular to the ab plane": 1.96, "at 6° from a": 2.18, "at 11° from b": 2.68}, "birefringence_at_long_wavelengths": 0.158, "birefringence_at_589_nm": 0.713, "abbe_number": null, "onset_of_direct_absorption_at_1_per_μm_eV": 2.09, "onset_above_band_gap_eV": 0.12, "onset_of_direct_absorption_at_10_per_μm_eV": 2.91, "direct_absorption_at_589_nm_per_μm": 2.4, "efficiency_of_an_ideal_solar_cell_0.5_μm_thick_by_direct_absorption_percent": 16.8}, "structure": {"cell": {"a": 6.22, "b": 6.309, "c": 7.736, "alpha": 69.71, "beta": 87.72, "gamma": 77.86}, "sites": [["Li", "2i", 0.456, 0.3318, 0.191], ["Ca", "1a", 0, 0, 0], ["Ru", "1b", 0, 0, 0.5], ["Cl", "2i", 0.0852, 0.2582, 0.2114], ["Cl", "2i", 0.1323, 0.2157, 0.6506], ["Cl", "2i", 0.3429, 0.7696, 0.5228], ["Cl", "2i", 0.4043, 0.7336, 0.0727]], "relaxed_in": "r²SCAN+rVV10", "starting_structure": "a calculated one from the Alexandria database"}, "ground_state": {"method": "r²SCAN+rVV10", "program": "dft", "energy_above_hull_meV_per_atom": 49, "magnetic_order": "antiferromagnetic"}, "notes_on_the_results": {"notes": ["Every transition is moved up by 1.37 eV, which makes the least direct gap 1.97 eV, as in HSE06. That is also its band gap.", "The transition across r²SCAN+rVV10's least direct gap is forbidden or nearly so: its Kane energy 2|p|²/m is under 0.01 eV. No transition at that point up to 3.0 eV higher has a mean Kane energy of 1 eV.", "Some polarisation reaches 1 per μm at 2.04 eV, and at 2.86 eV all of them do, a spread of 0.83 eV. The first polarisation lies at 7° from c and the last at 8° from b, 70° apart. In between, the strongest absorption falls back to 0.04 per μm, at 2.40 eV.", "Up to 9 eV, the mean ε₂, smoothed by 0.1 eV, has peaks of 0.68 at 2.2 eV, 2.4 at 3.3 eV, 2.8 at 5.5 eV and 3.1 at 7.3 eV.", "Light of 589 nm lies above the direct gap, so the index there is the real part of a complex one, which we haven't tested and which can change fast with the wavelength. The mean index rises by 0.0851 from 656 to 486 nm, for an Abbe number of 15.2, which doesn't count, since the crystal absorbs at or near those wavelengths.", "Sunlight (AM1.5G) offers 15.3 mA/cm² above the band gap of 1.97 eV, of which a film 500 nm thick on a mirror, with no reflection at its front, absorbs 11.0. With only the radiative loss of a perfect absorber with that gap, a film's efficiency would be 16.8%. That is as uncertain as the absorption near the edge.", "The shift exceeds the gap that it corrects, so the strength of the absorption near the edge is uncertain. Where that absorption is strong, the index is uncertain too, even at long wavelengths. In a magnet one shift for all transitions is crude, and those within an ion's own shell, which colour many such crystals, are missing.", "The remaining notes are on the crystal's structure and ground state.", "The ground state leaves out spin–orbit coupling, which is strong on Ru, and can change or remove the moments, and with them the order and any gap."]}, "run_times": {"this_property": ["HSE06 single point with band energies (24 atoms, 18 k-points, bands at 7 k-points, spin-polarised): 55 s on 32 vCPUs (Intel Xeon).", "r²SCAN+rVV10 single point with independent-particle optics (24 atoms, 72 k-points, 36-point k-mesh for the optics, 211 bands, k·p interpolation between the k-points, spin-polarised): 85 s on 16 vCPUs (Intel Xeon).", "r²SCAN+rVV10 single point with independent-particle optics (24 atoms, 72 k-points, 1 k-point for the optics, 55 empty bands, spin-polarised): 1.7 min on 16 vCPUs (Intel Xeon).", "Together these used 80 vCPU-minutes."]}}